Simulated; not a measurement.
{"formula": "Sr2ZnSbAs", "space_group": "Cmc2_1", "property": "refractive index and optical absorption", "method": {"name": "r²SCAN+rVV10 by independent particles, moved to HSE06's gap, without excitons, local fields, phonons or spin–orbit coupling", "program": "dft", "known_error": "In our tests on 54 crystals with direct gaps over 1.2 eV, it missed the refractive index measured below the gap by 3% on average, while Abbe numbers were about a quarter too high, and absorption near the edge was often only half the measured."}, "notes": ["If p, d or f levels of Sb form a band edge, spin–orbit coupling mixes them, which can brighten a weak or forbidden transition, though not one that parity forbids, and can shrink the spread between polarisations.", "Coordinates of k are in the reciprocal axes of the conventional cell."], "caution": "Some of these results are doubtful; see the notes after them.", "structure": {"cell": {"a": 4.412, "b": 18.491, "c": 7.268}, "sites": [["Sr", "4a", 0, 0.0122, 0], ["Sr", "4a", 0, 0.1946, 0.2496], ["Zn", "4a", 0, 0.3747, 0.0809], ["Sb", "4a", 0, 0.1657, 0.7494], ["As", "4a", 0, 0.428, 0.7753]], "relaxed_in": "r²SCAN+rVV10", "starting_structure": "a calculated one, made by putting other elements into a structure from the Materials Project or the Crystallography Open Database and relaxing it with the learned potential PET-OMat"}, "values": {"refractive_index_at_long_wavelengths": 2.99, "electronic_permittivity": 8.96, "refractive_index_at_589_nm": 3.86, "refractive_index_at_589_nm_by_polarisation": {"along a": 4.18, "along b": 3.66, "along c": 3.75}, "birefringence_at_long_wavelengths": 0.236, "birefringence_at_589_nm": 0.521, "abbe_number": null, "onset_of_direct_absorption_at_1_per_μm_eV": 1.83, "onset_above_band_gap_eV": 1.13, "onset_of_direct_absorption_at_10_per_μm_eV": 2.15, "direct_absorption_at_589_nm_per_μm": 9.4, "efficiency_of_an_ideal_solar_cell_0.5_μm_thick_by_direct_absorption_percent": 7.5}, "ground_state": {"method": "r²SCAN+rVV10", "program": "dft", "energy_above_hull_meV_per_atom": 2, "magnetic_order": "none"}, "notes_on_the_results": {"notes": ["Every transition is moved up by 0.30 eV, which makes the least direct gap 1.37 eV, as in HSE06. The band gap in HSE06 is 0.70 eV, and without phonons nothing is absorbed between the two.", "The transition across r²SCAN+rVV10's least direct gap, at a point near k = (0, 0.19, 0), is weak: its Kane energy 2|p|²/m is 0.07 eV, as a mean over polarisations (0.20 along a, 0.00 along b and 0.00 along c). The first transition at that point whose mean Kane energy is 1 eV or more lies 0.44 eV higher.", "Direct absorption that is under 1 per μm, but can still matter in a thick piece, begins at the least direct gap of 1.37 eV.", "Some polarisation reaches 1 per μm at 1.81 eV, and at 1.98 eV all of them do, a spread of 0.17 eV. By axis, it is first reached at 1.88 eV along a, 1.98 eV along b and 1.81 eV along c.", "Up to 8 eV, the mean ε₂, smoothed, has peaks of 15 at 3.1 eV and 12 at 4.0 eV.", "Light of 589 nm lies above the direct gap, so the index there is the real part of a complex one, which we haven't tested and which can change fast with the wavelength. The mean index rises by 0.3696 from 656 to 486 nm, for an Abbe number of 7.7, which doesn't count, since the crystal absorbs at or near those wavelengths.", "Sunlight (AM1.5G) offers 60.5 mA/cm² above the band gap of 0.70 eV, of which a film 500 nm thick on a mirror, with no reflection at its front, absorbs 20.4 by direct transitions. With only the radiative loss of a perfect absorber with that gap, a film's efficiency would be 7.5%. With so indirect a gap a real film also absorbs with a phonon's help, as silicon does, and could be far more efficient.", "Spin–orbit coupling, which is left out, narrows the least direct gap by 0.06 eV, and may move the onsets by as much.", "The onsets share the error of HSE06's gap. In our tests on 27 semiconductors to which it gave under 1 eV, HSE06 missed the measured gap by 0.2 eV on average.", "The remaining notes are on the crystal's structure and ground state.", "In r²SCAN+rVV10, a gap as narrow as this crystal's is often half the real one, or less."]}, "run_times": {"this_property": ["HSE06 single point with band energies (10 atoms, 48 k-points, bands at 3 k-points): 40 s on 16 vCPUs (AMD EPYC).", "r²SCAN+rVV10 single point with independent-particle optics, 2 runs (10 atoms, 135 k-points): 60 s (1 k-point for the optics, 37 empty bands) and 11 min (73 empty bands) on 4 vCPUs (AMD EPYC).", "Together these used 58 vCPU-minutes."]}}